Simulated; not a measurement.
{"material": "amorphous SiO₂/largely crystalline HfO₂ with an oxide layer of 50% Ca and 50% Ta", "family": "dipole layers between amorphous silica and largely crystalline hafnia", "design": {"dopant": "Ta", "codopant": "Ca", "share": 50}, "added_cations_1e14_per_cm2": {"Ca": 3.63, "Ta": 3.63}, "method": "Learned potentials made this structure. NEP89 quenched the two films, and PET-MAD relaxed them, and then, with every mass set to 25 u, melted the middle of the stack at 5000 K, held it at 3200 K for 4.5 ps, cooled it to 1400 K in 9 ps and then to 100 K, and relaxed it. r²SCAN at 500 eV (PAW, Γ point, dipole correction) then relaxed it for up to 12 steps, towards 0.12 eV/Å. Atoms tagged 0 stayed where the potentials put them, and those tagged 2 moved as one body. The undoped stacks' and crystalline oxides' values were calculated beforehand in the DFT code, with the same PAW files. A threshold shift is the vacuum step of a blank, which is the same stack with a layer of HfO₂, less this stack's.", "check_against_measurements": "This method missed its check: for six elements, differences between mean shifts were 0.32 V off, where 0.25 was allowed and predicting no change gives 0.44. That supports a large change's direction, and not its size. The other quantities are unchecked. No measured shift was compared for Ca.", "limits": "There is no silicon channel, gate metal or fixed charge, and the layer was put at the interface by hand. The potentials have no explicit long-range electrostatics. PET-MAD's energies favour large dipoles more than r²SCAN's do, so it probably exaggerates differences between layers. The slab's free faces can set its gap. The melt's height is fixed by an assumed volume for each oxide, which the added thickness mostly repeats.", "note": "This is one small glass. Its step scatters from glass to glass by 0.6 to 1.2 V, depending on the layer, so only the mean of many is a prediction. A state's shares are as the DFT code divides it among the atoms, and another division would give other shares.", "zero_of_the_shifts": "The blank only adds HfO₂ to HfO₂, which should shift nothing, yet its vacuum step lies 0.26 ± 0.05 V from that of the stack with no layer, for an unknown cause. So the zero of these shifts is unsure by about that much, and those from the blank were mostly more negative than the measured ones.", "threshold_shift_of_all_cells_V": {"mean": -0.554, "standard_error": 0.076, "cells": 128, "mean_from_the_stack_with_no_layer": -0.289}, "r2SCAN": {"vacuum_step_hafnia_less_silica_eV": -2.412, "slab_gap_eV": 3.004, "highest_filled_state_shares": {"O": 0.93, "Si": 0.04, "Hf": 0.0, "Ta": 0.0, "Ca": 0.04}, "lowest_empty_state_shares": {"O": 0.33, "Si": 0.0, "Hf": 0.08, "Ta": 0.59, "Ca": 0.0}, "threshold_shift_V": 0.555, "largest_force_left_eV_per_angstrom": 0.101, "dopants": {"Ca": {"effective_coordination_number": 4.25, "oxygen_bond_angstrom": 2.29, "share_of_its_oxygens_on_Si": 0.53, "share_of_its_oxygens_on_Hf": 0.47}, "Ta": {"effective_coordination_number": 4.9, "oxygen_bond_angstrom": 1.929, "share_of_its_oxygens_on_Si": 0.28, "share_of_its_oxygens_on_Hf": 0.56}}, "Si_O_Si_bridges": 42, "oxygens_on_one_Si": 12, "O_O_bonds": 0}, "structure_from_the_learned_potentials": {"cell_angstrom": [10.5, 10.5, 29.0], "elements": "O O Si O Si O O O O O Si Si O O O O O O O Si O O Si O O O O O Si O O O O Si O Si O Si O O Si O O O Si O O O Si O Si Si Si Si Si O O O O O O O O O Si Si Si Si O Si O Si Hf O O O Hf Hf O O O O O O Hf Hf O O O O O O O O O O O O O O O Hf Hf O O Hf Hf O O Hf Hf O O O Hf O O Hf Hf Hf O Hf O O O O O Hf O O Hf Hf O Hf O O O O Hf Hf O O Hf Hf O O O O Ta O Ca O O Ca Ta Ta O O Ta O O Ca O Ca O O", "tags": "0001001101111000001110110011010100000101011001001011111111001111100000001122122121212221211112212222221121111222212211221121211222112111121211121111111111111111111111", "positions_angstrom": [[3.497, 2.172, 6.16], [4.709, 10.22, 8.488], [0.591, 2.062, 8.522], [7.398, 2.533, 9.295], [2.102, 1.363, 6.171], [1.678, 7.81, 5.063], [0.806, 2.054, 10.124], [4.078, 5.253, 12.502], [9.574, 1.588, 8.179], [8.691, 0.43, 10.35], [6.705, 3.962, 9.637], [8.449, 5.811, 11.523], [2.715, 3.543, 11.236], [1.025, 2.388, 5.505], [9.637, 4.157, 6.254], [4.038, 8.484, 5.715], [7.383, 0.137, 8.13], [5.687, 0.768, 6.32], [4.81, 7.76, 10.796], [4.011, 4.557, 11.059], [9.479, 6.548, 10.504], [10.448, 8.305, 8.796], [4.616, 1.02, 9.511], [5.327, 3.764, 10.518], [1.365, 6.654, 7.443], [8.922, 6.267, 7.874], [7.833, 8.166, 9.23], [2.351, 7.885, 9.712], [2.509, 8.99, 5.821], [7.451, 0.029, 12.504], [2.26, 10.498, 5.295], [3.208, 1.134, 10.269], [4.19, 7.248, 8.091], [8.236, 1.189, 8.998], [9.948, 6.637, 5.528], [6.011, 10.142, 7.462], [7.526, 5.428, 5.834], [3.823, 7.177, 9.677], [5.747, 3.474, 6.235], [4.966, 10.074, 12.953], [4.978, 2.168, 6.775], [10.024, 9.991, 12.414], [7.692, 4.675, 10.658], [4.911, 2.234, 8.418], [9.001, 5.64, 6.382], [3.948, 8.48, 14.699], [5.216, 6.1, 6.195], [1.629, 1.094, 7.719], [9.303, 3.412, 13.306], [0.963, 3.523, 7.882], [3.595, 9.803, 13.822], [9.149, 7.338, 9.08], [6.638, 2.753, 14.782], [2.126, 2.041, 11.061], [8.917, 0.554, 11.936], [3.582, 5.585, 9.907], [2.738, 0.237, 18.197], [9.367, 4.855, 12.553], [6.573, 4.87, 8.288], [2.074, 9.091, 7.373], [5.998, 1.998, 13.434], [5.676, 0.862, 10.805], [9.128, 2.091, 12.355], [5.572, 3.849, 15.266], [5.974, 0.739, 12.437], [6.244, 4.941, 6.681], [4.938, 7.596, 6.723], [1.471, 7.997, 8.369], [6.199, 8.6, 6.995], [1.042, 6.544, 5.844], [1.518, 5.007, 5.56], [0.704, 3.779, 6.28], [9.989, 9.21, 19.867], [8.556, 7.062, 16.782], [6.346, 6.542, 22.122], [9.846, 4.02, 21.932], [8.179, 0.732, 17.278], [8.095, 5.427, 22.414], [8.091, 9.306, 23.868], [4.534, 6.372, 16.616], [6.345, 4.018, 21.93], [8.702, 9.885, 15.914], [2.845, 6.542, 22.124], [4.618, 0.035, 20.212], [4.595, 5.428, 22.414], [1.094, 0.18, 22.4], [8.098, 6.867, 23.934], [8.154, 10.061, 20.251], [9.844, 1.299, 22.114], [6.966, 1.769, 16.05], [1.288, 8.017, 19.874], [9.53, 2.026, 18.116], [3.445, 3.374, 17.556], [4.592, 9.307, 23.872], [4.595, 6.867, 23.937], [4.568, 8.063, 20.08], [6.342, 9.27, 21.919], [4.593, 4.053, 23.883], [9.845, 6.545, 22.112], [4.593, 1.612, 23.929], [9.845, 9.273, 21.917], [6.346, 8.017, 23.505], [4.663, 6.644, 18.662], [6.55, 0.029, 18.163], [2.845, 9.268, 21.918], [6.327, 3.828, 19.905], [9.739, 3.536, 19.696], [9.383, 7.381, 19.308], [1.03, 1.488, 16.119], [1.094, 5.428, 22.413], [9.845, 8.015, 23.499], [1.096, 4.054, 23.885], [1.094, 1.611, 23.931], [9.687, 5.002, 18.287], [2.845, 8.016, 23.505], [2.844, 1.294, 22.113], [1.173, 8.857, 15.15], [3.879, 4.543, 16.029], [9.845, 2.761, 23.512], [6.344, 2.76, 23.51], [7.915, 2.697, 19.898], [2.731, 7.594, 16.107], [8.093, 4.053, 23.887], [8.036, 5.274, 20.262], [2.843, 4.018, 21.929], [3.209, 0.618, 14.676], [0.988, 5.014, 20.311], [4.593, 0.178, 22.398], [1.09, 6.866, 23.934], [6.344, 1.295, 22.116], [0.935, 1.09, 18.107], [2.932, 3.905, 19.593], [8.094, 1.611, 23.933], [2.93, 9.326, 19.685], [9.576, 7.864, 14.279], [0.766, 7.322, 17.016], [1.217, 2.714, 19.327], [1.093, 9.306, 23.871], [0.795, 6.396, 18.841], [8.094, 0.181, 22.399], [2.882, 3.368, 14.606], [4.618, 5.262, 20.231], [6.246, 9.358, 19.817], [2.844, 2.76, 23.508], [7.381, 6.819, 12.192], [6.669, 7.592, 18.782], [8.055, 3.409, 14.332], [6.45, 5.066, 18.227], [1.78, 1.953, 14.466], [0.261, 3.246, 14.009], [4.638, 1.351, 17.953], [2.709, 5.671, 18.522], [10.097, 9.958, 17.967], [5.242, 7.02, 12.952], [8.024, 6.219, 18.452], [9.784, 8.332, 16.035], [4.661, 2.753, 19.719], [3.349, 8.186, 17.951], [0.649, 8.634, 13.24], [1.744, 1.551, 12.544], [1.049, 0.043, 20.203], [1.764, 5.058, 13.182], [2.365, 9.432, 12.844], [6.825, 8.728, 10.88], [2.466, 5.839, 15.233], [1.053, 7.056, 12.547]]}, "structure_after_r2SCAN": {"cell_angstrom": [10.5, 10.5, 29.0], "elements": "O O Si O Si O O O O O Si Si O O O O O O O Si O O Si O O O O O Si O O O O Si O Si O Si O O Si O O O Si O O O Si O Si Si Si Si Si O O O O O O O O O Si Si Si Si O Si O Si Hf O O O Hf Hf O O O O O O Hf Hf O O O O O O O O O O O O O O O Hf Hf O O Hf Hf O O Hf Hf O O O Hf O O Hf Hf Hf O Hf O O O O O Hf O O Hf Hf O Hf O O O O Hf Hf O O Hf Hf O O O O Ta O Ca O O Ca Ta Ta O O Ta O O Ca O Ca O O", "tags": "0001001101111000001110110011010100000101011001001011111111001111100000001122122121212221211112212222221121111222212211221121211222112111121211121111111111111111111111", "positions_angstrom": [[3.497, 2.172, 6.16], [4.709, 10.22, 8.488], [0.591, 2.062, 8.522], [7.407, 2.534, 9.3], [2.102, 1.363, 6.171], [1.678, 7.81, 5.063], [0.798, 2.057, 10.116], [4.064, 5.222, 12.483], [9.574, 1.588, 8.179], [8.683, 0.403, 10.324], [6.719, 3.963, 9.632], [8.477, 5.811, 11.492], [2.734, 3.499, 11.22], [1.025, 2.388, 5.505], [9.637, 4.157, 6.254], [4.038, 8.484, 5.715], [7.383, 0.137, 8.13], [5.687, 0.768, 6.32], [4.823, 7.689, 10.801], [4.013, 4.537, 11.036], [9.491, 6.56, 10.478], [10.448, 8.305, 8.796], [4.627, 1.017, 9.491], [5.343, 3.766, 10.513], [1.365, 6.654, 7.443], [8.922, 6.267, 7.874], [7.827, 8.171, 9.232], [2.356, 7.876, 9.71], [2.509, 8.99, 5.821], [7.472, 0.044, 12.491], [2.26, 10.498, 5.295], [3.222, 1.098, 10.254], [4.19, 7.248, 8.091], [8.236, 1.189, 8.998], [9.948, 6.637, 5.528], [6.011, 10.142, 7.462], [7.526, 5.428, 5.834], [3.818, 7.151, 9.672], [5.747, 3.474, 6.235], [5.008, 10.086, 12.868], [4.978, 2.168, 6.775], [10.055, 10.033, 12.331], [7.715, 4.661, 10.656], [4.911, 2.234, 8.418], [9.001, 5.64, 6.382], [3.934, 8.428, 14.498], [5.216, 6.1, 6.195], [1.629, 1.094, 7.719], [9.323, 3.425, 13.233], [0.963, 3.523, 7.882], [3.611, 9.781, 13.659], [9.145, 7.35, 9.062], [6.64, 2.815, 14.656], [2.134, 2.009, 11.012], [8.92, 0.572, 11.894], [3.554, 5.557, 9.888], [2.733, 0.243, 17.968], [9.449, 4.868, 12.49], [6.573, 4.87, 8.288], [2.074, 9.091, 7.373], [6.0, 2.046, 13.33], [5.711, 0.885, 10.755], [9.111, 2.118, 12.281], [5.575, 3.917, 15.116], [6.004, 0.76, 12.373], [6.244, 4.941, 6.681], [4.938, 7.596, 6.723], [1.471, 7.997, 8.369], [6.199, 8.6, 6.995], [1.042, 6.544, 5.844], [1.518, 5.007, 5.56], [0.704, 3.779, 6.28], [9.968, 9.183, 19.606], [8.536, 7.078, 16.509], [6.335, 6.559, 21.847], [9.835, 4.036, 21.658], [8.186, 0.719, 17.069], [8.084, 5.443, 22.14], [8.08, 9.322, 23.593], [4.512, 6.382, 16.352], [6.334, 4.034, 21.656], [8.691, 9.918, 15.648], [2.834, 6.558, 21.849], [4.617, 0.037, 19.942], [4.584, 5.444, 22.139], [1.083, 0.196, 22.125], [8.087, 6.884, 23.66], [8.144, 10.067, 19.981], [9.833, 1.315, 21.839], [6.959, 1.82, 15.912], [1.27, 8.015, 19.605], [9.528, 2.032, 17.91], [3.409, 3.334, 17.327], [4.582, 9.323, 23.597], [4.584, 6.883, 23.662], [4.557, 8.063, 19.828], [6.331, 9.287, 21.644], [4.582, 4.07, 23.608], [9.834, 6.561, 21.838], [4.582, 1.628, 23.654], [9.834, 9.29, 21.642], [6.335, 8.033, 23.23], [4.671, 6.662, 18.395], [6.54, -0.003, 17.897], [2.834, 9.284, 21.643], [6.323, 3.841, 19.63], [9.726, 3.548, 19.441], [9.365, 7.369, 19.041], [0.992, 1.43, 15.96], [1.083, 5.444, 22.138], [9.834, 8.031, 23.224], [1.085, 4.07, 23.61], [1.083, 1.627, 23.656], [9.674, 4.998, 18.01], [2.834, 8.033, 23.23], [2.833, 1.31, 21.838], [1.18, 8.873, 14.92], [3.828, 4.534, 15.824], [9.834, 2.777, 23.237], [6.334, 2.776, 23.236], [7.9, 2.706, 19.653], [2.7, 7.563, 15.883], [8.082, 4.069, 23.612], [8.021, 5.289, 19.988], [2.832, 4.034, 21.654], [3.208, 0.557, 14.567], [0.974, 5.037, 20.045], [4.582, 0.194, 22.124], [1.079, 6.882, 23.66], [6.333, 1.311, 21.841], [0.921, 1.083, 17.94], [2.93, 3.912, 19.329], [8.083, 1.628, 23.658], [2.924, 9.322, 19.428], [9.604, 7.853, 14.031], [0.736, 7.349, 16.772], [1.207, 2.728, 19.124], [1.082, 9.322, 23.596], [0.779, 6.396, 18.569], [8.084, 0.197, 22.124], [2.905, 3.317, 14.43], [4.603, 5.279, 19.952], [6.239, 9.354, 19.547], [2.834, 2.776, 23.234], [7.41, 6.795, 12.189], [6.657, 7.584, 18.528], [8.055, 3.486, 14.231], [6.444, 5.067, 17.941], [1.788, 1.908, 14.34], [0.269, 3.218, 13.937], [4.637, 1.333, 17.682], [2.692, 5.656, 18.217], [10.06, 9.96, 17.724], [5.282, 6.928, 12.974], [8.019, 6.21, 18.155], [9.772, 8.36, 15.767], [4.662, 2.768, 19.459], [3.332, 8.188, 17.71], [0.714, 8.631, 13.01], [1.709, 1.47, 12.464], [1.022, 0.04, 19.942], [1.7, 5.025, 13.028], [2.426, 9.421, 12.628], [6.809, 8.706, 10.884], [2.38, 5.796, 15.069], [1.112, 7.034, 12.366]]}, "run_times": ["melt and quench of 2 cells with the learned potential PET-MAD, 64 runs (166 atoms): 2,098 to 5,606 s each on 4 vCPUs (AMD EPYC, Intel Xeon).", "r²SCAN relaxation, 128 runs (166 atoms): 123 to 838 s each on 16 vCPUs (AMD EPYC, Intel Xeon).", "HSE06 single point, 4 runs (166 atoms): 647 to 908 s each on 16 vCPUs (AMD EPYC, Intel Xeon)."]}